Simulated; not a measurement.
{"formula": "La6Sn2C", "space_group": "Fm-3m", "property": "altermagnetism and spin splitting", "method": {"name": "r²SCAN", "program": "dft", "known_error": "Its classing of a given order agreed with a second analysis for all 137 antiferromagnets in our tests, so it is as sure as the calculated order and structure."}, "notes": ["The values leave out spin–orbit coupling."], "caution": "The crystal's structure or ground state is in some doubt; see the notes after the results.", "structure": {"cell": {"a": 10.265}, "sites": [["La", "24e", 0.2459, 0, 0], ["Sn", "8c", 0.25, 0.25, 0.25], ["C", "4a", 0, 0, 0]], "relaxed_in": "r²SCAN", "starting_structure": "a calculated one from the Alexandria database"}, "values": {"is_altermagnet": false, "largest_spin_moment_within_a_sphere_μB": 0.09}, "ground_state": {"method": "r²SCAN", "program": "dft", "energy_above_hull_meV_per_atom": 12, "magnetic_order": "antiferromagnetic"}, "notes_on_the_results": {"notes": ["In the calculated order, spins are opposed in half of the La–La pairs at 3.57 Å and in none at 3.69 Å. The real crystal's pattern can be another.", "It isn't an altermagnet, since a translation takes one spin's atoms to the other's, which makes the two spins' bands the same at every k-point. None of the orders that were searched is one.", "The remaining notes are on the crystal's structure and ground state.", "DFT often gives a metal weak moments that the real one lacks, so this one's may not be real.", "In its magnetic order, a distortion shifts atoms by up to 0.02 Å, which is averaged out in the structure that is given.", "Spin–orbit coupling takes the ground state's density of states at the Fermi level from 0.71 to 1.09 per eV per atom. So large a change may come from a sharp peak, and is then unreliable."]}}